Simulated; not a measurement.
{"formula": "NaMgIrH6", "space_group": "P-43m", "property": "Mössbauer parameters", "of": {"nucleus": "193Ir"}, "method": {"name": "r²SCAN", "program": "dft", "known_error": "These runs use's own PAW data, which differ from the ground state's."}, "notes": ["Spin–orbit coupling is left out, which can move the gradients at and beside Ir. In our tests it moved some heavy elements' by next to nothing, and Bi's in Bi₂Se₃ by over half.", "The remaining notes are on the crystal's structure and ground state.", "The gap in r²SCAN is typically 20 to 30% too narrow, by our tests.", "With spin–orbit coupling a gap in r²SCAN is usually too narrow, so it needn't be nearer the real one than the gap without."], "structure": {"cell": {"a": 6.877}, "sites": [["Na", "1a", 0, 0, 0], ["Na", "3d", 0.5, 0, 0], ["Mg", "1b", 0.5, 0.5, 0.5], ["Mg", "3c", 0, 0.5, 0.5], ["Ir", "4e", 0.2673, 0.2673, 0.2673], ["H", "12i", 0.2594, 0.2594, 0.5063], ["H", "12i", 0.2637, 0.2637, 0.0252]], "relaxed_in": "r²SCAN", "starting_structure": "a guess, made by putting other elements into another crystal's structure, and relaxing or resizing it with learned potentials"}, "values": {"sites": {"Ir": {"isomer_shift_mm_per_s": 0.61, "quadrupole_splitting_mm_per_s": -0.43, "Vzz_1e21_V_per_m2": -2.8, "asymmetry": 0, "Vzz_axis": "along ⟨111⟩"}}}, "ground_state": {"method": "r²SCAN", "program": "dft", "energy_above_hull_meV_per_atom": 0, "magnetic_order": "none"}, "notes_on_the_results": {"notes": ["The parameters are for atoms at rest. Velocities are for the γ ray of 73 keV. The splitting has the sign of eQVzz, for the ground level's tabulated quadrupole moment Q of +751 mb (Stone, IAEA, INDC(NDS)-0833, 2021).", "By Löwdin's projections in the DFT code, Ir's d orbitals hold 8.19 electrons, and dxy + dx²−y² − (dxz + dyz)/2 − dz² is −0.03, with z along the axis of Vzz. These counts move charge from anions to cations, so they compare only between sites with like neighbours, and to about 0.03 electron. A positive imbalance makes Vzz more positive, but uneven p orbitals, which aren't counted, often outweigh it.", "The isomer shift is against Ir metal, from the density at the nucleus by a straight line that is fitted to the measured shifts of 7 sites. So few sites make the known error itself unsure, and five of them are complex ions, which we calculated in salts of our own choice."]}, "run_times": {"this_property": ["r²SCAN single point with electric field gradients (36 atoms, 128 k-points): 9 s on 4 vCPUs (AMD EPYC).", "r²SCAN single point (36 atoms, 128 k-points): 15 s on 4 vCPUs (AMD EPYC).", "Together these used 96 vCPU-seconds."]}}